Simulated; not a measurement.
{"formula": "Nb5Si3B", "space_group": "P6_3/mcm", "property": "surface energy and work function", "of": {"face": "(0 0 0 1)", "termination": "half a plane of Nb2B, with Nb3Si3 at 1.32 Å beneath it as cut"}, "method": {"name": "r²SCAN on a slab", "program": "dft", "known_error": "In our r²SCAN tests, work functions were 0.2 eV too low on average and up to 0.7 (37 faces of 16 crystals), and five elements' mean surface energies within 21% of measurement; compounds' are untested."}, "notes": ["The surface stress is rough: in our test on one face of a metal, it went from 0.8 to 1.9 N/m with the mesh and the thickness.", "The cut leaves half of one plane on each side, and a face that ends in a whole plane can have very different values.", "The cut breaks 27.7 Nb–Nb (2.63 to 3.24 Å), 23.7 Nb–Si (2.67 to 2.89 Å) and 5.9 Nb–B (2.30 Å) bonds per nm², for the two new faces together.", "The slab is bare and stoichiometric. A learned potential (PET-OMat) chose its cut and starting positions, from which r²SCAN relaxed it. A reconstruction may have been missed, and no other thickness was tried."], "values": {"surface_energy_J_per_m2": 2.43, "work_function_eV": 3.5, "tensile_surface_stress_averaged_over_directions_N_per_m": 1.1, "outer_atoms_move_out_from_slab_middle_A": {"Nb": -0.12, "B": -0.76}}, "structure": {"cell": {"a": 7.639, "c": 5.262}, "sites": [["Nb", "4d", "1/3", "2/3", 0], ["Nb", "6g", 0.2473, 0, 0.25], ["Si", "6g", 0.5978, 0, 0.25], ["B", "2b", 0, 0, 0]], "relaxed_in": "r²SCAN", "starting_structure": "a calculated one from the Materials Project", "slab": {"atoms": 72, "thickness_A": 10.5, "surface_cell": {"a": 7.64, "b": 13.23, "gamma": 90.0}}}, "ground_state": {"method": "r²SCAN", "program": "dft", "energy_above_hull_meV_per_atom": 0, "magnetic_order": "none"}, "notes_on_the_results": {"notes": ["Relaxing forms new B–B bonds of 1.82 Å.", "Another cut of this face gives 2.54 J/m², as the mean of its two sides."]}, "run_times": {"this_property": ["The learned potential PET-OMat, first guess at the structure, which DFT may not use (18 atoms): 9 s on 4 vCPUs (Intel Xeon).", "The learned potential PET-OMat, screening and relaxations of candidate slabs, 3 runs (at most 112 atoms): from 66 s (1 face) to 4.2 min (11 faces) on 16 vCPUs, summing to 6.7 min.", "r²SCAN relaxation in a fixed cell (36 atoms, 35 k-points, cell with vacuum, 4 steps): 49 s on 4 vCPUs (AMD EPYC 9R45).", "r²SCAN relaxation in a fixed cell (72 atoms, 15 k-points, cell with vacuum, 7 steps): 74 s on 16 vCPUs (AMD EPYC).", "r²SCAN single point, 3 runs: from 83 s (36 atoms, 88 k-points, cell with vacuum) to 3.3 min (36 atoms, 520 k-points) on 4 vCPUs, summing to 6.8 min.", "r²SCAN single point (72 atoms, 40 k-points, cell with vacuum): 5 s on one H100 GPU.", "r²SCAN relaxation in a fixed cell, 3 runs (cell with vacuum): from 23 s (36 atoms, 25 k-points, 5 steps) to 3.1 min (108 atoms, 12 k-points, 10 steps) on 16 vCPUs (AMD EPYC), summing to 5.4 min.", "r²SCAN single point, 6 runs: from 12 s (18 atoms, 832 k-points) to 1.8 min (54 atoms, 48 k-points, cell with vacuum) on 16 vCPUs (AMD EPYC), summing to 6.2 min.", "Together these used 5.7 vCPU-hours and 5 s of an H100.", "These runs were for 5 cuts of its faces together."]}}